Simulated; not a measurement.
{"formula": "Li2O2", "space_group": "P-62m", "property": "Seebeck coefficient against doping and temperature", "of": {"carriers": "holes"}, "method": {"name": "Boltzmann equation at a constant relaxation time, on HSE06's bands with spin–orbit coupling, as our own script fitted them to its levels and r²SCAN's", "program": "The DFT code and BoltzTraP2 26.3.1", "known_error": "In our only tests with gaps over 1 eV in r²SCAN, on three oxides and TiCoSb, whose gaps reach 2.2 eV, it fell short of all 14 measured coefficients, typically by a third."}, "notes": ["BoltzTraP2 interpolated the bands from 322 k-points that symmetry leaves distinct, and misses further points near the edges by about 1 meV.", "Each mass is that of one parabolic band with as many holes and the same conductivity or Seebeck coefficient.", "The values without an axis are for grains of all orientations side by side.", "While one sign of carrier conducts, the coefficient depends on how the relaxation time changes with energy, and not on its length. The second set of values has scattering in proportion to the density of states, which in doped crystals missed measurements by more, nearly always falling short, and sometimes had the wrong sign.", "Doping only moves the Fermi level in the static crystal's bands, which is crude at 10²¹ per cm³. Phonon drag and polarons are left out, and whether the crystal can be so doped or so heated isn't calculated.", "The remaining notes are on the crystal's structure and ground state.", "The gap in r²SCAN is typically 20 to 30% too narrow, by our tests."], "caution": "Some of these results are doubtful; see the notes after them.", "structure": {"cell": {"a": 5.306, "c": 3.953}, "sites": [["Li", "3f", 0.311, 0, 0], ["Li", "3g", 0.6449, 0, 0.5], ["O", "2e", 0, 0, 0.3097], ["O", "4h", "1/3", "2/3", 0.1917]], "relaxed_in": "r²SCAN", "starting_structure": "a guess, made by putting other elements into another crystal's structure, and relaxing or resizing it with learned potentials"}, "values": {"net_doping_per_cm3": [1e+18, 1e+19, 1e+20, 1e+21], "seebeck_coefficient_microvolt_per_K": {"300 K": [659, 462, 270, 106], "600 K": [756, 558, 361, 176], "900 K": [812, 614, 416, 225]}, "seebeck_coefficient_with_scattering_by_density_of_states_microvolt_per_K": {"300 K": [573, 378, 201, 74], "600 K": [693, 495, 301, 130], "900 K": [751, 553, 356, 171]}, "seebeck_coefficient_by_axis_microvolt_per_K": {"a": {"300 K": [663, 466, 275, 110], "600 K": [761, 563, 366, 178], "900 K": [814, 615, 418, 225]}, "c": {"300 K": [656, 458, 266, 103], "600 K": [753, 554, 358, 174], "900 K": [810, 612, 415, 225]}}, "conductivity_over_relaxation_time_1e18_per_ohm_m_s": {"300 K": [0.012, 0.12, 1.2, 13], "600 K": [0.012, 0.12, 1.2, 12], "900 K": [0.012, 0.12, 1.2, 12]}, "conductivity_over_relaxation_time_by_axis_1e18_per_ohm_m_s": {"a": {"300 K": [0.0079, 0.079, 0.79, 8.4], "600 K": [0.0083, 0.083, 0.83, 8.5], "900 K": [0.0083, 0.083, 0.83, 8.3]}, "c": {"300 K": [0.021, 0.21, 2.1, 21], "600 K": [0.021, 0.21, 2.1, 21], "900 K": [0.02, 0.2, 2.0, 20]}}, "fermi_level_below_the_valence_band_top_eV": {"300 K": [-0.12, -0.06, 0.0, 0.1], "600 K": [-0.31, -0.19, -0.07, 0.08], "900 K": [-0.52, -0.34, -0.16, 0.04]}, "conductivity_mass_in_electron_masses": {"300 K": [2.3, 2.3, 2.3, 2.2], "600 K": [2.3, 2.3, 2.3, 2.3], "900 K": [2.3, 2.3, 2.3, 2.3]}, "seebeck_mass_in_electron_masses": {"300 K": [3.6, 3.6, 3.7, 3.9], "600 K": [3.8, 3.8, 3.8, 3.9], "900 K": [3.9, 3.9, 3.9, 4.0]}, "highest_power_factor_over_relaxation_time_1e10_W_per_m_K2_s": {"300 K": 14, "600 K": 39, "900 K": 62}, "doping_at_that_power_factor_per_cm3": {"300 K": 7e+20, "600 K": 1e+21, "900 K": 1e+21}, "seebeck_coefficient_at_that_power_factor_microvolt_per_K": {"300 K": 124, "600 K": 176, "900 K": 225}, "gap_of_these_bands_eV": 4.21}, "ground_state": {"method": "r²SCAN", "program": "dft", "energy_above_hull_meV_per_atom": 14, "magnetic_order": "none"}, "notes_on_the_results": {"notes": ["The bands are r²SCAN's, corrected by a fit to HSE06's own levels at 57 k-points. Near the edges the fit misses a point that is left out of it by about 1 meV, on average.", "The bands have a gap of 4.21 eV, against a gap of 2.60 eV in r²SCAN with spin–orbit coupling.", "Within 0.3 eV of their top, the valence bands have maxima at Γ (one valley) and at Γ (one valley, 0.03 eV lower).", "The highest power factor is sought among the dopings of 10¹⁷ to 10²¹ per cm³ that give the coefficient the carriers' own sign, and leave the Fermi level within 0.5 eV of the gap. At 600 and 900 K it is still rising at one of those limits.", "The remaining notes are on the crystal's structure and ground state.", "The crystal lies 14 meV per atom above another structure of this formula, one from the Materials Project in space group P6_3/mmc."]}, "run_times": {"this_property": ["r²SCAN+SOC single point with band energies, 3 runs (12 atoms, 150 k-points): from 5 s (bands at 48 k-points) to 23 s (bands at 175 k-points) on 16 vCPUs, summing to 37 s.", "r²SCAN+SOC single point with band energies, 2 runs (12 atoms, 150 k-points): 11 s (bands at 12 k-points) and 16 s (bands at 7 k-points) on 4 vCPUs (Intel Xeon).", "Gaussian-process model of a hybrid's correction to the bands, 3 runs: 2 to 3 s each on 4 vCPUs (AMD EPYC), summing to 8 s.", "HSE06+SOC single point with band energies, 2 runs (12 atoms, 80 k-points, light settings): 61 s (bands at 25 k-points) and 90 s (bands at 20 k-points) on 16 vCPUs.", "BoltzTraP2, band interpolation and Boltzmann transport (12 atoms, 14 bands, 322 irreducible k-points): 10 s on 4 vCPUs (AMD EPYC).", "BoltzTraP2, band interpolation and search for valleys (12 atoms, 14 bands, 322 irreducible k-points): 8 s on 4 vCPUs (AMD EPYC).", "Together these used 54 vCPU-minutes."]}}